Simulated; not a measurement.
{"formula": "Fe2.25Cu0.75Sn", "space_group": "P6_3/mmc", "property": "random alloy", "of": {"alloy": "(Fe1-xCux)3Sn", "x": 0.25}, "method": {"name": "r²SCAN on a special quasirandom cell of 64 atoms, at 0 K and without the entropy of mixing", "program": "The DFT code, and icet 4.0 for the arrangement", "known_error": "We have no test on such alloys, and in our tests on eight alloys of two metals, the mixing energy missed the measured or fitted one by 17 meV per atom on average, and by 48 in Cu–Au."}, "notes": ["In our tests on metals, r²SCAN made strong magnets' moments 14% too large on average, and gave moments to many that have no magnetic order, which can also shift a mixing energy.", "The distances are means over each shared site's 12 nearest atoms.", "r²SCAN puts the magnetic metals Cr, Fe and Co too low in energy beside many of their compounds, so one that has been made can seem unstable, most of all where that element is among its competing phases. In our tests, the formation energies of CoSb, Co₂P, Zr₂Co, HfCo₂, FeGe, FeSi and Cr₃Si lay about 0.1 to 0.2 eV per atom above measured ones, but those of Pt's alloys with Cr or Fe (CrPt₃, FePt, FePt₃ and Fe₃Pt) lay about as far below. r²SCAN puts grey tin, the reference for Sn, about 0.1 eV per atom too far below white tin, the metal (against the real difference in Mehl et al., arXiv:2010.07168). So a metal's formation energy can be about 0.1 eV too high for each Sn atom, as our fit to measured intermetallics also finds, with a wide scatter. That changes its energy above the hull only where elemental Sn is a competing phase."], "values": {"mixing_energy_meV_per_atom": 50.0, "interaction_parameter_eV_per_shared_site": 0.356, "formation_energy_eV_per_atom": 0.105, "net_spin_moment_μB_per_atom": 1.52, "mean_sizes_of_spin_moments_in_atomic_spheres_μB": {"Fe": 2.81, "Sn": 0.07}, "density_g_per_cm3": 8.53, "volume_Å3_per_atom": 14.22, "volume_above_vegards_law_percent": 0.6, "mean_nearest_neighbour_distances_Å": {"Fe–Fe": 2.66, "Fe–Cu": 2.72, "Fe–Sn": 2.77, "Cu–Cu": 2.67, "Cu–Sn": 2.73}}, "structure": {"cell": {"a": 5.511, "c": 4.324}, "sites": [[{"Fe": 0.75, "Cu": 0.25}, "6h", 0.8469, 0.6938, 0.25], ["Sn", "2c", "1/3", "2/3", 0.25]], "relaxed_in": "r²SCAN", "starting_structure": "one between the relaxed Fe3Sn and Cu3Sn, both begun in the structure of Fe3Sn, which is a measured one from the Crystallography Open Database"}, "ground_state": {"method": "r²SCAN", "program": "dft", "energy_above_hull_meV_per_atom": 105}, "notes_on_the_results": {"notes": ["Among measured and predicted phases the hull is of Fe, Sn and Cu, and lies 55 meV per atom below the end members in this structure, from which the mixing energy is taken.", "The mixing energy takes the end members on their usual meshes, and would be 49.3 meV per atom with them on the cell's own k-points. In our tests on small cells of metals, the k-points left errors of up to 4 meV per atom in the mixing energy.", "The cell's spins were started in the ferromagnetic order that was found for Fe3Sn. No other start was tried, so a lower state may exist, and a real alloy's spins may be disordered. The mixing energy is taken from each end member's own lowest state, which for Cu3Sn has no moments.", "The structure is the supercell's average, in Fe3Sn's symmetry, and the atoms lie up to 0.26 Å from its sites. A learned potential took the relaxation's first steps, and DFT finished it.", "The formation energy is relative to ferromagnetic bcc Fe, fcc Cu and grey Sn."]}, "run_times": {"this_property": ["r²SCAN single point, 8 runs (8 atoms): from 5 s (150 k-points, spin-polarised) to 25 s (441 k-points, spin-polarised, light settings) on 4 vCPUs, summing to 94 s.", "r²SCAN single point, 6 runs (16 atoms, spin-polarised): from 6 s (245 k-points, light settings) to 17 s (216 k-points, light settings) on 16 vCPUs, summing to 70 s.", "r²SCAN relaxation, 4 runs (spin-polarised): from 16 s (8 atoms, 441 k-points, 6 steps) to 62 s (16 atoms, 168 k-points, 6 steps) on 4 vCPUs (Intel Xeon), summing to 2.9 min.", "r²SCAN single point (8 atoms, 441 k-points, spin-polarised, light settings): 50 s on 4 vCPUs (Intel Xeon).", "r²SCAN single point with band energies (8 atoms, 972 k-points, bands at 166 k-points, spin-polarised): 10 s on 16 vCPUs (AMD EPYC).", "r²SCAN single point with density of states (8 atoms, 189 k-points, 1,512-point k-mesh for the density of states, spin-polarised): 22 s on 4 vCPUs (Intel Xeon Platinum 8488C).", "r²SCAN+SOC single point with density of states (8 atoms, 189 k-points, 1,512-point k-mesh for the density of states): 7.7 min on 4 vCPUs (Intel Xeon 6975P-C).", "The learned potential PET-MAD, first guess at the structure, which DFT may not use (8 atoms): 9 s on 4 vCPUs (AMD EPYC).", "r²SCAN single point, 7 runs (8 atoms): from 8 s (441 k-points, light settings) to 57 s (1,000 k-points, spin-polarised) on 4 vCPUs (Intel Xeon), summing to 2.3 min.", "r²SCAN single point (64 atoms, 5×5×5 k-mesh, spin-polarised): 6.2 min on 16 vCPUs (AMD EPYC).", "r²SCAN relaxation (8 atoms, 441 k-points, 4 steps): 12 s on 4 vCPUs (Intel Xeon).", "r²SCAN relaxation, 2 runs: 8 s (8 atoms, 972 k-points, 4 steps) and 8.5 min (64 atoms, 4×4×4 k-mesh, spin-polarised, 7 steps) on 16 vCPUs (AMD EPYC).", "r²SCAN single point with band energies (8 atoms, 441 k-points, bands at 166 k-points): 25 s on 4 vCPUs (Intel Xeon).", "The learned potential PET-OMat, relaxations of the shaken end members, with the choice of their supercell (64 atoms): 20 s on 4 vCPUs (AMD EPYC).", "icet and the learned potential PET-OMat, search for a special quasirandom structure, and its relaxation to start DFT from (64 atoms): 40 s on 4 vCPUs (AMD EPYC).", "Together these used 5.5 vCPU-hours.", "Of these, the runs added for a random alloy's supercell (methods run: r²SCAN, a learned potential) used 4.9 vCPU-hours.", "A calculation may also rest on runs that weren't added for it.", "Its runs, timed or not, include those on its pure end members."]}}